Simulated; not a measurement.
{"formula": "La3Rh2Ga3", "space_group": "C2/m", "property": "orbital make-up of the electronic states", "method": {"name": "r²SCAN, with Löwdin's projections of the states", "program": "our DFT code", "known_error": "In our tests on 61 crystals, our DFT code and VASP agreed within 0.05 eV on a centre and 1 point on a share nine times in ten, but another choice of orbitals often changes a share by 10 to 60% of itself, and typically moves a centre by 0.1 eV, or by 0.3 for an early metal's d and 0.7 for a metal's p."}, "notes": ["Our DFT code projects the states on free atoms' orbitals, made orthogonal by Löwdin's method, and our own script averages over energy, so counts and shares are approximate.", "A shell's centre is the mean energy of the middle 80% of its filled states, over all its element's atoms, and its marks are the means around their 10% and 90% points. Its count includes its share of the bonds, so a formally empty shell has one too.", "Energies are from the Fermi level, and states are counted down to −12 eV, or −17 for La 5d, Ga 4s and Ga 4p. A shell may have gaps between its marks, so its centre is a mean and needn't be a level. Weight in a distant band can pull a mark far out, and the centre too.", "Densities of states are of both spins, and are converged to about 5%, except beside narrow peaks and in dips. Those at the Fermi level are averaged over about 0.1 eV, so beside a steep edge they take in its tail.", "The rest of the states lies in shells that aren't named, such as most elements' outer s, or in no orbital, as between the atoms. Most metals' empty p shells aren't projected on, so their neighbours' counts and shares take in part of that weight.", "The d shell of La is wide enough to take in part of the neighbours' states, so its weight in the filled states and at the Fermi level can be too high.", "The f shell of La is empty in the free atom, so its count is mixed in from other states, and its weight in the filled states and at the Fermi level depends much on the projection."], "values": {"filled_shells": {"La 5d": {"electrons_per_atom": 2.1, "centre_eV": -2.36, "lower_mark_eV": -5.8, "upper_mark_eV": -0.5}, "La 4f": {"electrons_per_atom": 0.2, "centre_eV": -1.77, "lower_mark_eV": -3.8, "upper_mark_eV": -0.3}, "Rh 4d": {"electrons_per_atom": 8.3, "centre_eV": -2.85, "lower_mark_eV": -4.1, "upper_mark_eV": -1.4}, "Ga 4s": {"electrons_per_atom": 1.2, "centre_eV": -6.25, "lower_mark_eV": -7.3, "upper_mark_eV": -3.1}, "Ga 4p": {"electrons_per_atom": 2.0, "centre_eV": -1.94, "lower_mark_eV": -4.5, "upper_mark_eV": -0.5}}, "states_at_the_fermi_level_per_eV_per_atom": 0.47, "mean_states_per_eV_per_atom_in_ranges_from_the_fermi_level": {"−1.5 to 0 eV": 0.67, "−0.3 to 0 eV": 0.41, "0 to 0.3 eV": 0.57, "0 to 1.5 eV": 0.74}, "shares_at_the_fermi_level_percent": {"La 5d": 37, "Ga 4p": 34, "Rh 4d": 12, "La 4f": 7, "Ga 4s": 2, "the rest": 8}, "states_at_the_fermi_level_per_eV_per_atom_of_its_element": {"La 5d": 0.46, "La 4f": 0.085, "Rh 4d": 0.23, "Ga 4s": 0.027, "Ga 4p": 0.43}}, "structure": {"cell": {"a": 16.353, "b": 4.519, "c": 5.19, "beta": 99.94}, "sites": [["La", "2a", 0, 0, 0], ["La", "4i", 0.16, 0, 0.5732], ["Rh", "4i", 0.2103, 0, 0.102], ["Ga", "2d", 0, 0.5, 0.5], ["Ga", "4i", 0.3564, 0, 0.9446]], "relaxed_in": "r²SCAN", "starting_structure": "a calculated one from the Alexandria database"}, "ground_state": {"method": "r²SCAN", "program": "our DFT code", "energy_above_hull_meV_per_atom": 48, "magnetic_order": "none"}, "notes_on_the_results": {"notes": ["Within 1.5 eV of the Fermi level the density of states, per eV and atom and averaged over about 0.1 eV, is highest (1.01) at +1.45 eV. Within 1.5 eV of the Fermi level it is lowest (0.40) at −0.15 eV."]}, "run_times": {"this_property": ["Our DFT code, r²SCAN single point with density of states (8 atoms, 448 k-points, 2,925-point k-mesh for the density of states): 99 s on 16 vCPUs (Intel Xeon)."]}}